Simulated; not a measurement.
{"formula": "SrGa2As2", "space_group": "P2/m", "property": "surface energy and band edges", "of": {"face": "(0 0 1)", "terminations": ["SrGa, with As at 0.30 Å beneath it as cut", "Ga, with As at 0.36 Å and Sr at 0.79 Å beneath it as cut"]}, "method": {"name": "r²SCAN on a slab, with HSE06 for the band edges that are marked so", "program": "dft", "known_error": "In our tests on ten faces, ionisation energies were on average 0.4 eV off in HSE06 and 0.8 in r²SCAN, and up to 1.1 and 1.7 too low (MgO), and seven faces' affinities 0.3 and 0.4 eV off on average, and up to 0.9 and 1.2; the surface energy is untested."}, "notes": ["The cut breaks 5.1 Ga–As (2.54 to 2.55 Å) and 5.1 Sr–As (3.08 to 3.24 Å) bonds per nm², for the two new faces together.", "The slab's two sides differ, so its energy and stress are their means, and any pair of numbers is in the order of the terminations.", "The slab is bare and stoichiometric. A learned potential (PET-OMat) chose its cut and starting positions, from which r²SCAN relaxed it, with its middle held. A reconstruction may have been missed."], "structure": {"cell": {"a": 9.621, "b": 4.056, "c": 12.559, "beta": 95.84}, "sites": [["Sr", "1a", 0, 0, 0], ["Sr", "1g", 0.5, 0, 0.5], ["Sr", "2n", 0.2011, 0.5, 0.2758], ["Ga", "2m", 0.1077, 0, 0.5633], ["Ga", "2m", 0.4, 0, 0.0533], ["Ga", "2n", 0.196, 0.5, 0.8238], ["Ga", "2n", 0.3932, 0.5, 0.7198], ["As", "2m", 0.0522, 0, 0.7576], ["As", "2m", 0.4504, 0, 0.2536], ["As", "2n", 0.244, 0.5, 0.0236], ["As", "2n", 0.2594, 0.5, 0.5343]], "relaxed_in": "r²SCAN", "starting_structure": "a calculated one from the Materials Project", "slab": {"atoms": 40, "thickness_A": 25.0, "surface_cell": {"a": 4.06, "b": 9.62, "gamma": 90.0}}}, "values": {"mean_surface_energy_J_per_m2": 0.49, "ionisation_energy_eV": [3.31, 3.52], "electron_affinity_eV": [2.72, 2.93], "ionisation_energy_hse06_eV": [3.44, 3.64], "electron_affinity_hse06_eV": [2.61, 2.81], "mean_tensile_surface_stress_averaged_over_directions_N_per_m": 0.2, "outer_atoms_move_out_from_slab_middle_A": [{"Ga": -0.43, "Sr": -0.17}, {"Ga": -0.55}]}, "ground_state": {"method": "r²SCAN", "program": "dft", "energy_above_hull_meV_per_atom": 0, "magnetic_order": "none"}, "notes_on_the_results": {"notes": ["Another cut of this face gives 0.53 J/m², as the mean of its two sides.", "The remaining notes are on the crystal's structure and ground state.", "At its size, the gap in r²SCAN is typically 20 to 40% too narrow, by our tests, and can be under half the real one."]}, "run_times": {"this_property": ["The learned potential PET-OMat, first guess at the structure, which DFT may not use (20 atoms): 8 s on 4 vCPUs (AMD EPYC).", "The learned potential PET-OMat, screening and relaxations of candidate slabs, 3 runs (at most 128 atoms): from 74 s (1 face) to 12 min (14 faces) on 16 vCPUs (AMD EPYC), summing to 16 min.", "r²SCAN single point, 10 runs: from 16 s (20 atoms, 70 k-points) to 2.7 min (120 atoms, 9 k-points, cell with vacuum) on 16 vCPUs (AMD EPYC), summing to 8.3 min.", "r²SCAN single point, 7 runs: from 20 s (20 atoms, 21 k-points, cell with vacuum) to 52 s (40 atoms, 4 k-points, cell with vacuum) on 4 vCPUs, summing to 4.0 min.", "r²SCAN relaxation in a fixed cell, 2 runs (20 atoms, 18 k-points, cell with vacuum, 5 steps): 52 to 77 s each on 4 vCPUs (Intel Xeon 6975P-C).", "r²SCAN relaxation in a fixed cell, 5 runs (cell with vacuum): from 53 s (40 atoms, 18 k-points, 6 steps) to 2.2 min (120 atoms, 4 k-points, 5 steps) on 16 vCPUs (AMD EPYC), summing to 6.9 min.", "r²SCAN relaxation in a fixed cell (80 atoms, 4 k-points, cell with vacuum, 5 steps): 6 s on one H100 GPU.", "r²SCAN single point with band energies, 4 runs (cell with vacuum): from 71 s (40 atoms, 21 k-points, bands at 21 k-points) to 3.7 min (120 atoms, 9 k-points, bands at 14 k-points) on 16 vCPUs (AMD EPYC), summing to 8.2 min.", "r²SCAN single point with band energies, 2 runs (20 atoms, bands at 1 k-point): 25 s (36 k-points) and 25 s (48 k-points) on 4 vCPUs (AMD EPYC).", "HSE06 single point with band energies (20 atoms, 36 k-points, bands at 2 k-points): 36 s on 32 vCPUs (AMD EPYC).", "HSE06 single point, 4 runs (cell with vacuum): from 47 s (20 atoms, 8 k-points) to 7.9 min (80 atoms, 4 k-points) on 16 vCPUs (AMD EPYC), summing to 12 min.", "Together these used 15 vCPU-hours and 6 s of an H100.", "These runs were for 4 cuts of its faces together."]}}